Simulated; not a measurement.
{"formula": "C22H12S2", "space_group": "P1", "property": "band gap", "method": {"name": "HSE06, without phonons or spin–orbit coupling, but for the values that name the coupling", "program": "dft", "known_error": ""}, "notes": ["HSE06's band edges were sought on its k-mesh, at points where the ground state's bands lie at or near their edges, and where its own levels pointed to a narrower gap. So a place that symmetry doesn't fix is usually taken from those bands, and is only rough.", "Coordinates of k are in the reciprocal axes of the conventional cell."], "structure": {"cell": {"a": 6.137, "b": 7.416, "c": 16.067, "alpha": 91, "beta": 92.36, "gamma": 90.12}, "sites": [["C", "1a", 0, 0, 0], ["C", "1a", -0.0013, 0.3882, 0.3523], ["C", "1a", 0.061, 0.4922, 0.9915], ["C", "1a", 0.0816, 0.4528, 0.9067], ["C", "1a", 0.1235, 0.9746, 0.2273], ["C", "1a", 0.1361, 0.3658, 0.493], ["C", "1a", 0.1434, 0.3914, 0.6469], ["C", "1a", 0.1476, 0.3909, 0.7357], ["C", "1a", 0.1476, 0.0103, 0.145], ["C", "1a", 0.1648, 0.3373, 0.4082], ["C", "1a", 0.2103, 0.4965, 0.1363], ["C", "1a", 0.2268, 0.4528, 0.0502], ["C", "1a", 0.2798, 0.3693, 0.8792], ["C", "1a", 0.3074, 0.3389, 0.793], ["C", "1a", 0.3104, 0.8253, 0.5276], ["C", "1a", 0.3432, 0.8394, 0.4433], ["C", "1a", 0.3763, 0.4562, 0.1923], ["C", "1a", 0.4229, 0.3668, 0.0231], ["C", "1a", 0.4437, 0.3267, 0.9387], ["C", "1a", 0.4652, 0.8295, 0.9093], ["C", "1a", 0.4726, 0.8874, 0.5851], ["C", "1a", 0.4774, 0.8958, 0.6736], ["C", "1a", 0.4896, 0.8668, 0.8272], ["C", "1a", 0.5351, 0.9165, 0.4151], ["C", "1a", 0.5675, 0.3685, 0.1659], ["C", "1a", 0.5904, 0.3256, 0.0836], ["C", "1a", 0.6194, 0.8334, 0.0526], ["C", "1a", 0.6367, 0.872, 0.9683], ["C", "1a", 0.6699, 0.9576, 0.5556], ["C", "1a", 0.6701, 0.9617, 0.7096], ["C", "1a", 0.6863, 0.9481, 0.7984], ["C", "1a", 0.7002, 0.9757, 0.4707], ["C", "1a", 0.7682, 0.841, 0.1973], ["C", "1a", 0.778, 0.4973, 0.4643], ["C", "1a", 0.7859, 0.8769, 0.1112], ["C", "1a", 0.808, 0.4692, 0.3803], ["C", "1a", 0.8333, 0.9566, 0.9408], ["C", "1a", 0.8527, 0.9936, 0.8552], ["C", "1a", 0.9148, 0.4978, 0.8472], ["C", "1a", 0.9322, 0.8882, 0.2537], ["C", "1a", 0.9417, 0.4442, 0.5221], ["C", "1a", 0.9473, 0.4667, 0.7645], ["C", "1a", 0.9522, 0.4559, 0.6105], ["C", "1a", 0.9812, 0.9628, 0.0842], ["H", "1a", 0.018, 0.3651, 0.2863], ["H", "1a", 0.064, 0.5637, 0.1564], ["H", "1a", 0.1469, 0.0653, 0.9799], ["H", "1a", 0.1609, 0.7678, 0.5495], ["H", "1a", 0.2503, 0.0137, 0.2731], ["H", "1a", 0.2194, 0.7893, 0.3986], ["H", "1a", 0.2936, 0.0764, 0.1249], ["H", "1a", 0.3131, 0.2757, 0.3868], ["H", "1a", 0.3182, 0.7661, 0.9303], ["H", "1a", 0.361, 0.4911, 0.2577], ["H", "1a", 0.4586, 0.2804, 0.7726], ["H", "1a", 0.4722, 0.769, 0.073], ["H", "1a", 0.5567, 0.9291, 0.3489], ["H", "1a", 0.5921, 0.263, 0.9184], ["H", "1a", 0.621, 0.7752, 0.2168], ["H", "1a", 0.6307, 0.5603, 0.4857], ["H", "1a", 0.6956, 0.3338, 0.2113], ["H", "1a", 0.6829, 0.5117, 0.3353], ["H", "1a", 0.7364, 0.2592, 0.0631], ["H", "1a", 0.766, 0.5598, 0.8679], ["H", "1a", 0.8486, 0.0352, 0.4488], ["H", "1a", 0.9166, 0.8596, 0.3192], ["H", "1a", 0.9133, 0.5572, 0.0117], ["H", "1a", 1.0007, 0.0568, 0.8348], ["S", "1a", 0.2979, 0.82, 0.7459], ["S", "1a", 0.3224, 0.3152, 0.5738], ["S", "1a", 0.7643, 0.5217, 0.6827], ["S", "1a", 0.8539, 0.0209, 0.6361]], "relaxed_in": "r²SCAN+rVV10", "starting_structure": "a measured one from the Crystallography Open Database"}, "values": {"band_gap_eV": 1.88, "gap_type": "indirect", "valence_top_at": "Γ", "conduction_bottom_at": "near k = (0.33, 0, −0.5)", "least_direct_gap_eV": 1.95, "least_direct_gap_at": "near k = (0.2, 0, −0.34)", "band_gap_with_spin_orbit_eV": 1.88}, "ground_state": {"method": "r²SCAN+rVV10", "program": "dft", "energy_above_hull_meV_per_atom": 159, "band_gap_eV": 1.38, "magnetic_order": "none"}, "notes_on_the_results": {"notes": ["Spin–orbit coupling doesn't change the gap in r²SCAN on this structure, and so is taken not to change HSE06's."]}, "run_times": {"this_property": ["HSE06 single point with band energies (72 atoms, 12 k-points, bands at 8 k-points): 2.3 min on 32 vCPUs (Intel Xeon).", "r²SCAN single point, 2 runs (72 atoms): 27 s (18 k-points) and 71 s (60 k-points) on 16 vCPUs (Intel Xeon).", "r²SCAN single point with band energies, 3 runs (72 atoms, 18 k-points): from 39 s (bands at 15 k-points) to 83 s (bands at 37 k-points) on 16 vCPUs (Intel Xeon), summing to 3.4 min.", "r²SCAN+SOC single point with band energies (72 atoms, 18 k-points, with a search for the band edges over many further k-points): 5.2 min on 16 vCPUs (Intel Xeon).", "Together these used 3.9 vCPU-hours.", "Of these, the runs added for a study of the band edges with spin–orbit coupling (methods run: r²SCAN, r²SCAN+SOC) used 2.7 vCPU-hours.", "A calculation may also rest on runs that weren't added for it."]}}